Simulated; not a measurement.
{"material": "Fd-3m LaMg₂(110) on Pm-3m MgPd(110)", "family": "joints between two conductors", "design": {"substrate": "MgPd", "film": "LaMg2", "fit": 1}, "method": "One abrupt interface between two stoichiometric slabs in vacuum, at 0 K, with the film strained to the substrate. Indices are on the axes of each space group's standard setting. Each crystal was relaxed beforehand in r²SCAN+rVV10 in VASP. The learned potential PET-MAD ranked its faces and endings, and with D3 chose the arrangement, and but for magnetic metals and some other magnets set the film's thinning and inner displacements and each slab's far face, which DFT holds as they are. r²SCAN+rVV10 in our DFT code (PAW, 480 eV, dipole correction) relaxed up to 6 Å on each side of the interface, and the same atoms of each slab alone, for up to three pairs of endings. The values are those of the pair with the highest work of separation less the cost of its two cuts, which is the potential's less what the bare slabs gain in DFT.", "check_against_measurements": {"summary": "The works were compared with published values for 30 pairs. The 6 pairs of solid elements, whose values rest on estimated surface energies, were 0.27 J/m² off (root mean square), but the 24 of a metal on a carbide, nitride or boride, mostly measured as liquid drops and then raised by 28% (the median by which the solid metals' calculated surface energies exceed their liquids' measured surface tensions), were 1.3 J/m² too high on average, and their differences hardly beat predicting none (1.15 against 1.26 J/m²). The work functions of 41 faces, nearly all of elements, were 0.31 eV off, and 0.11 eV too low on average. Works between other compounds, and the distance, are unchecked. About a fifth of the library was added after this comparison: most of its magnets, ordered alloys and semimetals, every crystal of over 24 atoms, and those with Pr, Nd or a noble gas.", "properties": {"work of separation": {"bar": "missed, with an error in a change of 1.18 J/m², against a bar of 0.45 and 1.44 for predicting no change", "least_change_taken_as_resolved": "1.45 J/m²"}, "contact potential": {"bar": "missed, with an error in a change of 0.41 eV, against a bar of 0.30 and 0.82 for predicting no change", "least_change_taken_as_resolved": "0.45 eV"}}}, "warnings": ["Nothing tests how far the two crystals would react in time, or whether this interface could be grown. Other faces, endings or oxygen contents can give very different values."], "substrate": {"formula": "MgPd", "space_group": "Pm-3m", "lattice_lengths_A": [3.142, 3.142, 3.142], "face": "(110)", "cells_in_the_ending": 1, "outer_planes_before_relaxing": "MgPd, MgPd at 2.2 Å", "on_the_relaxed_bare_face": "each element's outermost atom lies at a depth of 0.0 Å for Mg and 0.3 Å for Pd", "bare_work_function_eV": 4.19}, "film": {"formula": "LaMg2", "space_group": "Fd-3m", "lattice_lengths_A": [8.759, 8.759, 8.759], "face": "(110)", "cells_in_the_ending": 1, "outer_planes_before_relaxing": "La₂Mg₂, Mg₂ at 1.5 Å", "on_the_relaxed_bare_face": "each element's outermost atom lies at a depth of 0.0 Å for Mg and 0.1 Å for La", "note": "The lattice lengths are the unstrained crystal's, and the bare levels the strained film's.", "bare_work_function_eV": 3.16}, "fit": "1 cell of LaMg₂(110) on 4 of MgPd(110), with [1-10] along [001], in 55.9 Å² and 72 atoms; the film is strained by +1.5% and +1.5% in the plane and −0.7% along its normal", "values": {"work_of_separation_J_per_m2": 2.12, "shortest_distance_across_A": 2.75, "contact_potential_eV": -1.03}, "standard_errors": {"work_of_separation_J_per_m2": 0.05, "contact_potential_eV": 0.24, "shortest_distance_across_A": 0.09}, "definitions": {"work_of_separation_J_per_m2": "The energy to part the interface into two relaxed slabs, with the film still strained.", "shortest_distance_across_A": "The shortest distance between an atom of the substrate and one of the film.", "contact_potential_eV": "The film's work function less the substrate's, on the bare faces that join.", "standard_errors": "Rough allowances for tied endings, a field in a slab, charge in r²SCAN's bands or a semimetal's gap on the k-mesh. They aren't statistical, and leave out the method's own error."}, "search": ["the learned potential PET-MAD, with D3's dispersion, relaxed 30 placings of 3 pairs of endings, and has a work of separation of 2.16 J/m² for this one", "MgPd ends, before relaxing and in one cell of its face, in MgPd, MgPd at 2.2 Å", "LaMg₂ ends, before relaxing and in one cell of its face, in La₂Mg₂, Mg₂ at 1.5 Å"], "other_endings": ["in the same DFT with LaMg₂ ending in Mg₂, La₂Mg₂ at 1.5 Å, which ranks 0.11 J/m² behind: contact potential −0.55 eV and work of separation 2.01 J/m², with a bare work function of 3.64 eV for LaMg₂ and Mg–Pd nearest across (its joined cell's furthest atom, of Mg, moved 0.40 Å)", "in the same DFT with LaMg₂ ending in Mg, La₂Mg₂ at 1.5 Å (the cut goes through a plane of Mg₂, and leaves it partly filled, with Mg), which ranks 0.12 J/m² behind: contact potential −0.68 eV and work of separation 1.99 J/m², with a bare work function of 3.51 eV for LaMg₂ and Mg–Pd nearest across (its joined cell's furthest atom, of Mg, moved 0.68 Å)", "another pair of endings ties with the first, in this ranking or in the potential's alone, so its values could have come first"], "bonding": "shortest distance across 2.75 Å (Mg–Pd, the film's atom first); contacts within 1.17 times their covalent radii and 0.7 Å of both atoms' shortest: Mg–Pd 7.2 per nm² at 2.75–2.76 Å, La–Pd 3.6 per nm² at 2.80 Å, Mg–Mg 7.2 per nm² at 3.18 Å, La–Mg 7.2 per nm² at 3.33–3.34 Å", "structure": {"cell_A": [[6.284, 0.0, 0.0], [0.0, 8.887, 0.0], [0.0, 0.0, 38.4]], "symbols": "Mg Pd Mg Pd Mg Pd Mg Pd Mg Pd Mg Pd Mg Pd Mg Pd Mg Pd Mg Pd Mg Pd Mg Pd Mg Pd Mg Pd Mg Pd Mg Pd Mg Pd Mg Pd Mg Pd Mg Pd Mg Pd Mg Pd Mg Pd Mg Pd Mg Mg La La Mg Mg Mg Mg La La Mg Mg Mg Mg La La Mg Mg Mg Mg La La Mg Mg", "substrate_atoms": 48, "positions_from_the_learned_potential_A": [[6.28, 2.22, 7.22], [1.57, 0.0, 7.45], [0.0, 8.89, 9.55], [1.57, 2.22, 9.51], [0.0, 2.22, 11.73], [1.57, 0.0, 11.73], [0.01, 0.01, 13.93], [1.57, 2.23, 13.96], [0.01, 2.23, 16.2], [1.58, 0.01, 16.13], [6.22, 8.88, 18.33], [1.58, 2.21, 18.47], [6.28, 6.67, 7.22], [1.57, 4.44, 7.45], [0.0, 4.44, 9.55], [1.57, 6.66, 9.51], [0.0, 6.67, 11.73], [1.57, 4.44, 11.73], [6.28, 4.44, 13.93], [1.57, 6.67, 13.93], [0.0, 6.67, 16.14], [1.58, 4.47, 16.08], [0.07, 4.47, 18.32], [1.58, 6.77, 18.37], [3.14, 2.22, 7.22], [4.71, 0.0, 7.45], [3.14, 8.89, 9.55], [4.71, 2.22, 9.51], [3.14, 2.22, 11.73], [4.71, 0.0, 11.73], [3.14, 0.01, 13.93], [4.72, 2.22, 13.96], [3.14, 2.23, 16.2], [4.72, 8.87, 16.09], [3.22, 8.88, 18.33], [4.72, 2.25, 18.44], [3.14, 6.67, 7.22], [4.71, 4.44, 7.45], [3.14, 4.44, 9.55], [4.71, 6.66, 9.51], [3.14, 6.67, 11.73], [4.71, 4.44, 11.73], [3.15, 4.44, 13.93], [4.71, 6.67, 13.93], [3.15, 6.67, 16.14], [4.72, 4.44, 16.13], [3.07, 4.47, 18.33], [4.72, 6.58, 18.37], [4.73, 8.7, 31.18], [1.59, 4.61, 31.17], [4.73, 5.54, 29.69], [1.58, 7.77, 29.69], [3.15, 2.21, 29.76], [0.01, 2.21, 29.75], [1.59, 4.44, 28.2], [4.73, 8.87, 28.2], [1.58, 1.08, 26.72], [4.73, 3.35, 26.73], [0.02, 6.66, 26.68], [3.16, 6.66, 26.68], [4.73, 8.85, 25.17], [1.59, 4.47, 25.16], [4.73, 5.48, 23.58], [1.58, 7.84, 23.57], [3.16, 2.22, 23.8], [0.01, 2.21, 23.8], [1.58, 4.44, 22.03], [4.73, 8.86, 22.06], [1.58, 0.99, 21.05], [4.72, 3.41, 21.03], [0.01, 6.66, 20.59], [3.16, 6.66, 20.59]], "relaxed_positions_A": [[6.28, 2.22, 7.22], [1.57, 0.0, 7.45], [0.0, 8.89, 9.55], [1.57, 2.22, 9.51], [0.0, 2.22, 11.73], [1.57, 0.0, 11.73], [0.01, 0.0, 13.94], [1.57, 2.24, 13.95], [0.0, 2.22, 16.18], [1.57, 0.01, 16.16], [6.2, 8.87, 18.38], [1.57, 2.16, 18.4], [6.28, 6.67, 7.22], [1.57, 4.44, 7.45], [0.0, 4.44, 9.55], [1.57, 6.66, 9.51], [0.0, 6.67, 11.73], [1.57, 4.44, 11.73], [6.27, 4.44, 13.94], [1.57, 6.66, 13.94], [0.0, 6.67, 16.18], [1.57, 4.46, 16.1], [0.09, 4.46, 18.37], [1.57, 6.76, 18.4], [3.14, 2.22, 7.22], [4.71, 0.0, 7.45], [3.14, 8.89, 9.55], [4.71, 2.22, 9.51], [3.14, 2.22, 11.73], [4.71, 0.0, 11.73], [3.13, 0.0, 13.94], [4.71, 2.21, 13.95], [3.14, 2.22, 16.18], [4.72, 8.87, 16.1], [3.23, 8.87, 18.37], [4.72, 2.28, 18.4], [3.14, 6.67, 7.22], [4.71, 4.44, 7.45], [3.14, 4.44, 9.55], [4.71, 6.66, 9.51], [3.14, 6.67, 11.73], [4.71, 4.44, 11.73], [3.16, 4.44, 13.94], [4.71, 6.67, 13.94], [3.14, 6.67, 16.18], [4.71, 4.44, 16.16], [3.06, 4.46, 18.38], [4.72, 6.58, 18.4], [4.73, 8.7, 31.42], [1.58, 4.61, 31.41], [4.72, 5.54, 29.93], [1.58, 7.77, 29.93], [3.15, 2.21, 30.0], [0.01, 2.22, 29.99], [1.58, 4.45, 28.44], [4.72, 8.87, 28.44], [1.58, 1.08, 26.97], [4.72, 3.35, 26.97], [0.01, 6.66, 26.92], [3.16, 6.66, 26.92], [4.72, 8.87, 25.36], [1.58, 4.46, 25.36], [4.72, 5.53, 23.83], [1.58, 7.8, 23.83], [3.15, 2.22, 23.94], [0.01, 2.22, 23.94], [1.58, 4.48, 22.25], [4.72, 8.84, 22.25], [1.58, 1.16, 21.02], [4.72, 3.28, 21.02], [0.01, 6.66, 20.66], [3.15, 6.67, 20.66]], "largest_force_eV_per_A": 0.02}, "run_times": ["structure search with the learned potential PET-MAD and D3 (72 atoms): 161 s on 16 vCPUs (AMD EPYC).", "r²SCAN+rVV10 relaxation of a slab in our DFT code, 7 runs (24 to 72 atoms): 25 to 348 s each on 16 vCPUs (AMD EPYC, Intel Xeon).", "r²SCAN+rVV10 single point of a slab in our DFT code, 7 runs (24 to 72 atoms): 37 to 306 s each on 16 vCPUs (AMD EPYC, Intel Xeon)."]}